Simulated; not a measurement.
{"formula": "C8H2O3Br2", "space_group": "P-1", "property": "band gap", "method": {"name": "HSE06, without phonons or spin–orbit coupling, but for the values that name the coupling", "program": "dft", "known_error": ""}, "notes": ["HSE06's band edges were sought on its k-mesh, at points where the ground state's bands lie at or near their edges, and where its own levels pointed to a narrower gap. So a place that symmetry doesn't fix is usually taken from those bands, and is only rough.", "Coordinates of k are in the reciprocal axes of the conventional cell."], "values": {"band_gap_eV": 3.36, "gap_type": "indirect", "valence_top_at": "near k = (−0.38, 0.15, 0.54)", "conduction_bottom_at": "zone-boundary point k = (0, 0, 0.5)", "least_direct_gap_eV": 3.42, "least_direct_gap_at": "zone-boundary point k = (0, 0, 0.5)", "band_gap_with_spin_orbit_eV": 3.35}, "structure": {"cell": {"a": 7.236, "b": 7.438, "c": 8.335, "alpha": 104.99, "beta": 109.04, "gamma": 92.84}, "sites": [["C", "2i", -0.0006, 0.1615, 0.2888], ["C", "2i", 0.0303, 0.7042, 0.4221], ["C", "2i", 0.0788, 0.2123, 0.4736], ["C", "2i", 0.1897, 0.8015, 0.7855], ["C", "2i", 0.2196, 0.6643, 0.4998], ["C", "2i", 0.2961, 0.7154, 0.6829], ["C", "2i", 0.3134, 0.8384, 0.9725], ["C", "2i", 0.4887, 0.6963, 0.804], ["H", "2i", 0.0836, 0.0963, 0.2092], ["H", "2i", 0.301, 0.5959, 0.4188], ["O", "2i", 0.2859, 0.9117, 0.1071], ["O", "2i", 0.3717, 0.3678, 0.222], ["O", "2i", 0.4914, 0.7726, 0.9768], ["Br", "2i", 0.0744, 0.3533, 0.8265], ["Br", "2i", 0.3367, 0.166, 0.5799]], "relaxed_in": "r²SCAN+rVV10", "starting_structure": "a measured one from the Crystallography Open Database"}, "ground_state": {"method": "r²SCAN+rVV10", "program": "dft", "energy_above_hull_meV_per_atom": 235, "band_gap_eV": 2.6, "magnetic_order": "none"}, "notes_on_the_results": {"notes": ["The gap with spin–orbit coupling is HSE06's, less the 0.01 eV that the coupling takes from the gap in r²SCAN on this structure.", "The remaining notes are on the crystal's structure and ground state.", "Its volume ends 6% smaller than in the measured structure from which it began. The calculation leaves out thermal and zero-point expansion."]}, "run_times": {"this_property": ["HSE06 single point with band energies (30 atoms, 36 k-points, bands at 8 k-points): 21 s on 32 vCPUs (AMD EPYC).", "r²SCAN single point, 2 runs (30 atoms): 7 s (36 k-points) and 12 s (100 k-points) on 16 vCPUs (AMD EPYC).", "r²SCAN single point with band energies, 2 runs (30 atoms, 36 k-points): 8 s (bands at 16 k-points) and 12 s (bands at 77 k-points) on 16 vCPUs (AMD EPYC).", "r²SCAN+SOC single point with band energies (30 atoms, 36 k-points, with a search for the band edges over many further k-points): 21 s on 16 vCPUs (AMD EPYC).", "Together these used 27 vCPU-minutes.", "Of these, the runs added for a study of the band edges with spin–orbit coupling (methods run: r²SCAN, r²SCAN+SOC) used 16 vCPU-minutes.", "A calculation may also rest on runs that weren't added for it."]}}